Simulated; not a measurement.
{"formula": "Rh2O3", "space_group": "Pbcn", "property": "phonon spectrum", "method": {"name": "harmonic phonons by finite displacements in r²SCAN", "program": "The DFT code for the forces and phonopy 4.13 for the interpolation, with our own scripts for the force constants and sums", "known_error": "In our tests of r²SCAN on insulators without moments, the highest optical frequency at Γ, without any longitudinal shift, was typically 1.3% from the measured one (91 crystals) and the entropy at 298 K 1.2% (62), with nine in ten within about 6 and 4%, but one soft polar mode was 30% too low."}, "notes": ["The force constants are from frozen waves at 9 distinct wavevectors, on a superlattice that is at least 14 Å across.", "The LO–TO splitting is from Born charges and ε∞ found by perturbation theory with r²SCAN.", "The optical frequencies at Γ are without the shift of the longitudinal modes.", "The sums over the modes are given whether or not the crystal survives to each temperature, and leave out anharmonicity and thermal expansion.", "An instability between the calculated wavevectors could be missed, as could a weak one to a uniform strain.", "The Debye temperature is that of a Debye spectrum with the same mean frequency, and can lie far from the usual one, which rests on the sound waves.", "The dispersion's lines are in the reciprocal axes of the conventional cell, and run from Γ up to the wave that doubles the primitive cell. A point with * is interpolated, which is least sure for the lowest branches, and can make a real mode imaginary. At ζ = 0 the longitudinal modes have their shift for that direction.", "Wavevectors q are in the reciprocal axes of the conventional cell.", "The remaining notes are on the crystal's structure and ground state.", "The measured crystal that matches it was made under high pressure, and may be only metastable at normal pressure."], "caution": "The crystal's structure or ground state is in some doubt; see the notes after the results.", "values": {"has_imaginary_modes": false, "highest_frequency_cm-1": 667, "optical_frequencies_at_gamma_cm-1": [134, 149, 182, 186, 188, 197, 217, 219, 222, 235, 240, 254, 259, 266, 267, 281, 282, 288, 290, 299, 317, 416, 420, 428, 438, 459, 466, 467, 480, 493, 503, 512, 518, 525, 530, 539, 547, 553, 556, 557, 561, 565, 572, 572, 576, 578, 583, 585, 594, 596, 597, 601, 618, 653, 658, 659, 662], "highest_longitudinal_frequency_at_gamma_cm-1": 667, "frequencies_at_zone_boundary_cm-1": {"q = (1/2, 0, 0)": [83, 83, 86, 86, 154, 154, 193, 193, 208, 208, 227, 227, 240, 240, 251, 251, 259, 259, 270, 270, 291, 291, 306, 306, 417, 417, 420, 420, 469, 469, 491, 491, 494, 494, 498, 498, 537, 537, 540, 540, 559, 559, 564, 564, 577, 577, 580, 580, 581, 581, 589, 589, 593, 593, 598, 598, 655, 655, 659, 659], "q = (0, 1/2, 0)": [111, 111, 134, 134, 190, 190, 194, 194, 205, 205, 217, 217, 230, 230, 232, 232, 259, 259, 271, 271, 285, 285, 291, 291, 434, 434, 447, 447, 469, 469, 491, 491, 509, 509, 521, 521, 526, 526, 533, 533, 544, 544, 546, 546, 573, 573, 576, 576, 587, 587, 587, 587, 596, 596, 626, 626, 646, 646, 661, 661], "q = (0, 0, 1/2)": [113, 113, 127, 127, 187, 187, 192, 192, 200, 200, 204, 204, 232, 232, 233, 233, 254, 254, 274, 274, 290, 290, 298, 298, 437, 437, 454, 454, 480, 480, 485, 485, 510, 510, 526, 526, 529, 529, 534, 534, 551, 551, 557, 557, 560, 560, 572, 572, 576, 576, 584, 584, 607, 607, 614, 614, 652, 652, 655, 655], "q = (1/2, 1/2, 0)": [142, 142, 151, 151, 167, 167, 168, 168, 207, 207, 215, 215, 238, 238, 247, 247, 264, 264, 271, 271, 278, 278, 282, 282, 433, 433, 434, 434, 492, 492, 493, 493, 500, 500, 503, 503, 517, 517, 537, 537, 551, 551, 562, 562, 566, 566, 570, 570, 586, 586, 587, 587, 600, 600, 619, 619, 645, 645, 660, 660], "q = (1/2, 0, 1/2)": [147, 147, 147, 147, 160, 160, 160, 160, 205, 205, 205, 205, 240, 240, 240, 240, 270, 270, 270, 270, 285, 285, 285, 285, 446, 446, 446, 446, 479, 479, 479, 479, 503, 503, 503, 503, 539, 539, 539, 539, 557, 557, 557, 557, 568, 568, 568, 568, 583, 583, 583, 583, 604, 604, 604, 604, 654, 654, 654, 654], "q = (1/2, 1/2, 1/2)": [157, 157, 157, 157, 178, 178, 178, 178, 197, 197, 197, 197, 212, 212, 212, 212, 273, 273, 273, 273, 285, 285, 285, 285, 437, 437, 437, 437, 468, 468, 468, 468, 500, 500, 500, 500, 546, 546, 546, 546, 561, 561, 561, 561, 575, 575, 575, 575, 587, 587, 587, 587, 594, 594, 594, 594, 656, 656, 656, 656], "q = (0, 1/2, 1/2)": [160, 160, 160, 160, 173, 173, 173, 173, 201, 201, 201, 201, 212, 212, 212, 212, 253, 253, 253, 253, 300, 300, 300, 300, 427, 427, 427, 427, 474, 474, 474, 474, 514, 514, 514, 514, 540, 540, 540, 540, 557, 557, 557, 557, 575, 575, 575, 575, 588, 588, 588, 588, 600, 600, 600, 600, 654, 654, 654, 654]}, "dispersion_cm-1": {"(ζ, 0, 0)": {"ζ = 0": [0, 0, 0, 139, 149, 182, 186, 187, 197, 217, 219, 222, 235, 240, 254, 259, 266, 267, 281, 282, 288, 290, 299, 317, 416, 420, 428, 438, 459, 467, 467, 480, 493, 503, 512, 522, 525, 530, 539, 547, 553, 556, 561, 565, 572, 572, 575, 578, 580, 583, 585, 594, 596, 597, 601, 618, 653, 658, 659, 662], "ζ = 1/4*": [41, 42, 81, 122, 128, 188, 188, 191, 205, 205, 225, 234, 234, 237, 247, 253, 263, 266, 276, 278, 291, 295, 295, 314, 414, 418, 420, 432, 465, 476, 477, 477, 491, 499, 506, 517, 524, 531, 548, 554, 556, 556, 560, 564, 565, 575, 577, 580, 581, 582, 584, 592, 596, 597, 598, 610, 653, 658, 658, 661], "ζ = 1/2": [83, 83, 86, 86, 154, 154, 193, 193, 208, 208, 227, 227, 240, 240, 251, 251, 259, 259, 270, 270, 291, 291, 306, 306, 417, 417, 420, 420, 469, 469, 491, 491, 494, 494, 498, 498, 537, 537, 540, 540, 559, 559, 564, 564, 577, 577, 580, 580, 581, 581, 589, 589, 593, 593, 598, 598, 655, 655, 659, 659]}, "(0, ζ, 0)": {"ζ = 0": [0, 0, 0, 134, 149, 182, 186, 187, 197, 217, 219, 222, 235, 240, 256, 259, 266, 267, 281, 282, 288, 290, 300, 317, 416, 420, 428, 438, 459, 466, 467, 480, 493, 503, 517, 518, 525, 530, 539, 547, 553, 556, 557, 561, 565, 572, 572, 577, 578, 583, 585, 594, 596, 599, 601, 634, 653, 658, 659, 662], "ζ = 1/4*": [58, 70, 116, 152, 160, 170, 174, 192, 205, 207, 216, 224, 229, 240, 253, 261, 262, 269, 269, 282, 283, 291, 293, 297, 423, 428, 436, 446, 462, 462, 478, 491, 503, 514, 516, 517, 524, 526, 527, 541, 543, 549, 555, 562, 569, 570, 572, 576, 584, 585, 588, 594, 595, 599, 608, 632, 651, 655, 658, 660], "ζ = 1/2": [111, 111, 134, 134, 190, 190, 194, 194, 205, 205, 217, 217, 230, 230, 232, 232, 259, 259, 271, 271, 285, 285, 291, 291, 434, 434, 447, 447, 469, 469, 491, 491, 509, 509, 521, 521, 526, 526, 533, 533, 544, 544, 546, 546, 573, 573, 576, 576, 587, 587, 587, 587, 596, 596, 626, 626, 646, 646, 661, 661]}, "(0, 0, ζ)": {"ζ = 0": [0, 0, 0, 134, 149, 182, 186, 188, 197, 217, 221, 222, 235, 240, 254, 259, 266, 267, 281, 282, 288, 290, 299, 317, 416, 420, 428, 445, 459, 466, 467, 480, 493, 503, 512, 518, 525, 530, 539, 547, 553, 556, 557, 561, 565, 572, 575, 575, 578, 583, 585, 594, 596, 597, 613, 618, 653, 658, 659, 667], "ζ = 1/4*": [56, 67, 109, 157, 158, 171, 176, 188, 194, 194, 224, 226, 228, 246, 248, 255, 255, 261, 279, 283, 285, 286, 293, 310, 429, 436, 438, 438, 470, 471, 475, 492, 496, 511, 514, 517, 520, 537, 539, 549, 550, 552, 556, 564, 564, 566, 570, 575, 575, 579, 583, 596, 599, 603, 609, 614, 654, 654, 656, 661], "ζ = 1/2": [113, 113, 127, 127, 187, 187, 192, 192, 200, 200, 204, 204, 232, 232, 233, 233, 254, 254, 274, 274, 290, 290, 298, 298, 437, 437, 454, 454, 480, 480, 485, 485, 510, 510, 526, 526, 529, 529, 534, 534, 551, 551, 557, 557, 560, 560, 572, 572, 576, 576, 584, 584, 607, 607, 614, 614, 652, 652, 655, 655]}}, "density_of_states": {"bin_width_cm-1": 40, "percent_of_modes": [0, 1, 2, 4, 8, 10, 8, 7, 0, 0, 5, 6, 9, 12, 18, 4, 7]}, "mean_frequency_cm-1": 415, "mean_frequency_by_element_cm-1": {"Rh": 249, "O": 526}, "debye_temperature_of_the_mean_frequency_K": 796, "widest_gap_cm-1": 97, "branch_groups": [{"branches": 24, "range_cm-1": [0, 317], "kinetic_energy_percent": {"Rh": 91}}, {"branches": 32, "range_cm-1": [414, 634], "kinetic_energy_percent": {"O": 94}}, {"branches": 4, "range_cm-1": [645, 667], "kinetic_energy_percent": {"O": 94}}], "zero_point_energy_meV_per_atom": 77.2, "vibrational_free_energy_meV_per_atom": {"50 K": 77, "100 K": 76, "200 K": 71, "298 K": 59, "600 K": -11, "1000 K": -159}, "vibrational_entropy_J_per_K_mol_atoms": {"50 K": 0.4, "100 K": 2.5, "200 K": 8.6, "298 K": 14.7, "600 K": 29.1, "1000 K": 41.1}, "isochoric_heat_capacity_J_per_K_mol_atoms": {"50 K": 1.3, "100 K": 5.3, "200 K": 12.9, "298 K": 17.7, "600 K": 22.7, "1000 K": 24.1}, "isochoric_specific_heat_at_298_K_J_per_g_K": 0.349, "mean_on_site_force_constant_N_per_m": {"Rh": 450, "O": 271}, "rms_displacement_along_one_axis_at_298_K_Å": {"Rh": 0.046, "O": 0.059}, "rms_displacement_along_one_axis_at_0_K_Å": {"Rh": 0.028, "O": 0.047}, "rms_displacement_by_axis_at_298_K_Å": {"Rh": {"a": 0.047, "b": 0.046, "c": 0.047}, "O": {"a": 0.06, "b": 0.059, "c": 0.06}}}, "measured": ["Measured on Rh2O3 (phase not stated): heat capacity 103.8 J/(mol K) (298 K).", "Measured on Rh2O3 (phase not stated): heat capacity 103.83 J/(mol K) (298 K).", "Measured on Rh2O3 (phase not stated): heat capacity 104 J/(mol K) (298 K)."], "structure": {"cell": {"a": 7.265, "b": 5.183, "c": 5.389}, "sites": [["Rh", "8d", 0.1063, 0.2497, 0.0308], ["O", "4c", 0, 0.5511, 0.25], ["O", "8d", 0.1512, 0.1062, 0.3872]], "relaxed_in": "r²SCAN", "starting_structure": "a measured one from the Crystallography Open Database"}, "ground_state": {"method": "r²SCAN", "program": "dft", "energy_above_hull_meV_per_atom": 0, "magnetic_order": "none"}, "notes_on_the_results": {"notes": ["The zone's boundary is listed only where a wave doubles the cell. The softest mode there has 81% of its kinetic energy on Rh and 19% on O, and moves the atoms mostly along c.", "The remaining notes are on the crystal's structure and ground state.", "In our tests on compounds of Rh, Ir, Pd, Pt or Au with oxygen or a halogen, so narrow a gap in r²SCAN was typically 45 to 65% narrower than HSE06's, which may itself be too wide."]}, "run_times": {"this_property": ["r²SCAN single point, 73 runs: from 17 s (20 atoms, 256 k-points) to 2.2 min (40 atoms, 128 k-points) on 16 vCPUs (AMD EPYC), summing to 77 min.", "r²SCAN single point, 30 runs (80 atoms, 64 k-points): 77 s to 5.2 min each on 16 vCPUs, summing to 57 min.", "r²SCAN DFPT permittivity and Born charges with their ground state (20 atoms, 120 k-points, further k-points of its own for the field's response): 22 s on 16 vCPUs (AMD EPYC).", "phonopy, phonon spectrum and thermal properties from given force constants (20 atoms): 5 s on 4 vCPUs (AMD EPYC).", "phonopy, phonon density of states from given force constants (20 atoms): 3 s on 4 vCPUs (AMD EPYC).", "phonopy, phonon dispersion from given force constants (20 atoms): 2 s on 4 vCPUs (AMD EPYC).", "Together these used 36 vCPU-hours."]}}